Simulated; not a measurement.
{"formula": "Ca2SiO4", "space_group": "P2_1/c", "property": "point defect", "of": {"defect": "F on O's site", "site": ["O", "4e", 0.2755, 0.5138, 0.0583]}, "method": {"name": "HSE06 supercell at one k-point, with the atoms held where r²SCAN left them after a search in PBEsol, and corrected for its size", "program": "VASP 6.6.1, with our DFT code for the band gap and the permittivities, and pydefect 0.10.1 for the correction", "known_error": "Twenty donors' levels were 0.13 eV from measured ones on average, but the eight deeper than 0.1 eV were 0.3 off and the worst 1.2."}, "notes": ["Only the nearest neighbours are listed, so longer bonds may be left out.", "The remaining notes are on the crystal's structure and ground state.", "A real form can lie above another if it is made at high pressure or temperature. DFT can also misrank two forms, as r²SCAN puts rutile above anatase, and hcp Co above bcc.", "The gap in r²SCAN is typically 20 to 30% too narrow, by our tests."], "caution": "Some of these results are doubtful; see the notes after them.", "structure": {"cell": {"a": 5.505, "b": 6.738, "c": 10.387, "beta": 117.03}, "sites": [["Ca", "4e", 0.017, 0.0023, 0.2985], ["Ca", "4e", 0.2952, 0.6562, 0.5688], ["Si", "4e", 0.3494, 0.2184, 0.5817], ["O", "4e", 0.1499, 0.1679, 0.1375], ["O", "4e", 0.2752, 0.1704, 0.9271], ["O", "4e", 0.2755, 0.5138, 0.0583], ["O", "4e", 0.3287, 0.7501, 0.3066]], "relaxed_in": "r²SCAN", "starting_structure": "a measured one from the Crystallography Open Database"}, "values": {"host_band_gap_eV": 6.64, "stable_charges": [1, -1], "transition_levels": [{"charges": "+1/-1", "above_valence_band_eV": 5.31, "below_conduction_band_eV": 1.34}]}, "ground_state": {"method": "r²SCAN", "program": "our DFT code", "energy_above_hull_meV_per_atom": 14, "magnetic_order": "none"}, "notes_on_the_results": {"notes": ["Charges from +1 to −1 were calculated, in a supercell of 112 atoms whose images lie 11.5 Å apart. There, at one mean-value k-point, away from Γ, VASP relaxed eleven defect structures with PBEsol, and then, with r²SCAN, the best at each charge that the defect held. A relaxation stops, often at its first step in the second functional, once it is predicted to gain under 4 meV more in the first or 8 meV in the second, and that gain is counted. One that runs out of steps may have up to 50 meV left. The size correction (after Kumagai and Oba) uses a static permittivity of 11.0 to 13.6 by axis. Of three sites it is on the one that is lowest at a charge of +1, by 0.26 and 0.36 eV in PBEsol. Its other charges were started only there, and on another site its levels may differ. Of the four sites that O has, only three were calculated.", "VASP then ran HSE06 on three of the defect's structures and on the perfect cell, with the atoms held. Those are the states that were stable in r²SCAN or might become so, and the hybrid hasn't tested any other charge. The valence-band top is the perfect cell's highest level, moved by r²SCAN's step from its k-point to the true top, and the gap of 6.6 eV is HSE06's by our DFT code.", "As the Fermi level rises through the gap, the defect's charge goes from +1 to −1. (+1/−1) lies 5.31 eV above the valence-band top and 1.34 eV below the conduction-band bottom. It takes more than one electron at once (negative U), and there the charge 0 lies 0.38 eV higher.", "Counting from the valence-band top, the study from r²SCAN's energies, in the same gap, has (+1/−1) at 5.27 eV.", "At a charge of +1, it has 1 Si at 1.67 Å and 2 Ca at 2.37 to 2.55 Å, where O had 1 Si at 1.61 Å and 2 Ca at 2.23 to 2.41 Å. At a charge of −1, it has 2 Ca at 2.14 to 2.23 Å, 2 Si at 2.27 to 2.46 Å and 3 O at 2.58 Å, where O had 1 Si at 1.61 Å and 2 Ca at 2.23 to 2.41 Å, and lies 0.9 Å off the site.", "HSE06 often makes so wide a gap too narrow, by a few tenths of an eV or, in the widest, by over 2 eV, so levels may lie further from one edge or both than is given, and one just inside the true gap may be missed.", "The remaining notes are on the crystal's structure and ground state.", "The crystal lies 14 meV per atom above another structure of this formula, a measured one (COD 9014595) in space group Pnma."]}, "run_times": {"this_property": ["Our DFT code, r²SCAN single point (28 atoms, 30 k-points): 12 s on 4 vCPUs (AMD EPYC).", "Our DFT code, HSE06 single point (28 atoms, 18 k-points): 55 s on 16 vCPUs (AMD EPYC).", "Our DFT code, r²SCAN single point with band energies (28 atoms, 72 k-points, bands at 4 k-points): 8 s on 16 vCPUs (AMD EPYC).", "Our DFT code, r²SCAN DFPT Γ-point phonons, permittivity and Born charges with their ground state (28 atoms, 30 k-points, further k-points of its own for the field's response): 61 s on 16 vCPUs (AMD EPYC).", "pydefect, finite-size charge corrections, 12 runs: 2 to 3 s each on 4 vCPUs, summing to 28 s.", "Its runs, timed or not, include those on the perfect crystal, and the semilocal search for the defect's structures."]}}